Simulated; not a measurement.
{"formula": "ZnV2Te4", "space_group": "I4_1/amd", "property": "electric field gradients and quadrupole couplings", "method": {"name": "r²SCAN+rVV10", "program": "dft", "known_error": "In our tests on 74 crystals, none a known magnet or with a U, 83 quadrupole couplings lay typically 10% from the measured ones, but small ones can be far off, and in four salts with nearly degenerate d orbitals Fe's Mössbauer splittings were mostly 1.6 to 3 times too large."}, "notes": ["The gradients are for atoms at rest. Vzz is the tensor's principal value of largest size. A coupling is the size of eQVzz/h, for the isotope's tabulated quadrupole moment Q (Stone, IAEA, INDC(NDS)-0833, 2021).", "Spin–orbit coupling is left out, which can move the gradients at and beside Te. In our tests it moved some heavy elements' by next to nothing, and Bi's in Bi₂Se₃ by over half.", "The gradients are those of the magnetic state, whose order, uneven filling of the orbitals or slight distortion can give a site a gradient or an asymmetry that the structure's symmetry forbids. Where it makes a site's atoms differ, the largest is given. An NQR line leaves out the hyperfine field of that order, which would split it.", "The remaining notes are on the crystal's structure and ground state.", "r²SCAN+rVV10 can give a metal moments that are too large, or that the real one lacks, and can choose the wrong order."], "caution": "Some of these results are doubtful; see the notes after them.", "values": {"sites": {"Zn": {"Vzz_1e21_V_per_m2": -1.15, "asymmetry": 0.0, "isotope": "67Zn", "quadrupole_coupling_size_MHz": 3.38, "highest_NQR_line_MHz": 1.02}, "V": {"Vzz_1e21_V_per_m2": -5.02, "asymmetry": 0.81, "Vzz_axis": "towards a neighbouring Te", "isotope": "51V", "quadrupole_coupling_size_MHz": 6.31, "highest_NQR_line_MHz": 1.26}, "Te": {"Vzz_1e21_V_per_m2": -8.99, "asymmetry": 0.89}}}, "structure": {"origin_choice": 2, "cell": {"a": 7.902, "c": 11.761}, "sites": [["Zn", "4a", 0, 0.75, 0.125], ["V", "8d", 0, 0, 0.5], ["Te", "16h", 0, 0.0064, 0.2645]], "relaxed_in": "r²SCAN+rVV10", "starting_structure": "a calculated one from the Open Quantum Materials Database"}, "ground_state": {"method": "r²SCAN+rVV10", "program": "dft", "energy_above_hull_meV_per_atom": 59, "magnetic_order": "ferromagnetic"}, "notes_on_the_results": {"notes": ["By Löwdin's projections, V's d orbitals hold 3.78 electrons, and dxy + dx²−y² − (dxz + dyz)/2 − dz² is −0.36, with z along the axis of Vzz. These counts move charge from anions to cations, so they compare only between sites with like neighbours, and to about 0.03 electron. A positive imbalance makes Vzz more positive, but uneven p orbitals, which aren't counted, often outweigh it.", "At Zn and Te, a coarser mesh of k-points may change the gradient by up to a quarter, or by 0.04 × 10²¹ V/m² where it is small.", "Where the asymmetry is near 1, Vzz's sign and axis say little.", "The remaining notes are on the crystal's structure and ground state.", "The crystal's relaxation began in space group Fd-3m with 14 atoms in the primitive cell, and didn't keep that symmetry.", "Spin–orbit coupling takes the ground state's density of states at the Fermi level from 0.16 to 0.32 per eV per atom."]}, "run_times": {"this_property": ["r²SCAN+rVV10 single point with electric field gradients, 2 runs (14 atoms, spin-polarised): 25 s (245 k-points) and 44 s (8×8×8 k-mesh) on 16 vCPUs (AMD EPYC).", "r²SCAN+rVV10 single point (14 atoms, 245 k-points, spin-polarised): 44 s on 16 vCPUs (Intel Xeon).", "Together these used 30 vCPU-minutes."]}}